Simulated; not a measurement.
{"formula": "Hf3ZrO8", "space_group": "P1", "property": "point defect", "of": {"defect": "Nd on Zr's site"}, "method": {"name": "r²SCAN supercell at one k-point, searched from several starting structures in PBEsol, corrected for its size, and set against HSE06's band edges, with the 4f electrons of Nd held in the core, as many as Nd³⁺ has", "program": "VASP 6.6.1, with our DFT code for the band edges and the permittivity, and pydefect 0.10.1 for the correction", "known_error": "This sort of defect wasn't checked systematically, but donors' levels deeper than 0.1 eV were 0.4 eV from measured ones on average, and anion vacancies' 0.6 eV; any level at which the 4f shell of Nd gains or loses an electron is missing, and so is any charge that needs one, and localised holes were up to 0.8 eV too deep; formation energies were 0.5 eV off for Schottky and Frenkel pairs, nearly all in halides, and a like calculation of neutral oxygen vacancies was 0.8 eV off."}, "notes": ["Charges from +1 to −1 were calculated, in a supercell of 96 atoms whose images lie 10.5 Å apart. There, at one mean-value k-point, away from Γ, VASP relaxed eight defect structures with PBEsol, and then, with r²SCAN, the best at each charge that the defect held. A relaxation stops, often at its first step in the second functional, once it is predicted to gain under 4 meV more in the first or 8 meV in the second, and that gain is counted. One that runs out of steps may have up to 50 meV left. The size correction (after Kumagai and Oba) uses a static permittivity of 20 to 25 by axis.", "The 4f electrons of Nd are held in the core, so any band edge, level or trapping that they would bring is left out.", "This Nd has no valence electron left to give once the defect's charge is −1, so at +1 the further holes are on the host's atoms, some of which may have formed a new bond. Only the nearest neighbours are listed, so longer bonds may be left out. HSE06 often makes so wide a gap too narrow, by a few tenths of an eV or, in the widest, by over 2 eV, so levels may lie further from one edge or both than is given, and one just inside the true gap may be missed. The edges' error also passes into the formation energies of charged states, and of those with a shallow or localised carrier.", "The remaining notes are on the crystal's structure and ground state.", "The gap in r²SCAN is typically 20 to 30% too narrow, by our tests."], "caution": "Some of these results are doubtful; see the notes after them.", "values": {"host_band_gap_eV": 5.78, "stable_charges": [1, 0, -1], "transition_levels": [{"charges": "+1/0", "above_valence_band_eV": null, "below_conduction_band_eV": null}, {"charges": "0/-1", "above_valence_band_eV": 0.86, "below_conduction_band_eV": 4.92, "kind": "hole localised at the defect"}], "formation_energy_with_fermi_level_at_valence_band_top_eV": {"+1": 2.1, "0": 2.2, "-1": 3.07}, "formation_energy_with_fermi_level_in_mid_gap_eV": 0.18, "growth_for_these_energies": {"favours_the_defect": "most", "chemical_potentials_from_elements_at_0_K_eV": {"Nd": -7.84, "Zr": -9.03}, "in_equilibrium_with": ["the phases into which the crystal would decompose, in its place", "O₂ gas at 1000 K and 1 bar", "solid HfO₂ from the Materials Project", "solid Nd₂Hf₂O₇ from the Materials Project"]}, "unpaired_electrons_outside_4f_shells": {"+1": 0, "0": 1, "-1": 0}, "capture_of_a_carrier": {"charge_before": 0, "captures": "electron", "zero_phonon_line_eV": 4.92, "relaxation_energy_eV": 1.3, "mean_phonon_energy_meV": 68, "huang_rhys_factor": 19.2, "classical_barrier_to_nonradiative_capture_eV": 2.5, "emission_peak_if_radiative_eV": 3.61, "emission_width_at_300_K_eV": 0.75}}, "structure": {"cell": {"a": 5.041, "b": 5.069, "c": 5.256, "alpha": 90.09, "beta": 90.01, "gamma": 90.15}, "sites": [["Hf", "1a", 0, 0, 0], ["Hf", "1a", 0, 0.5007, 0.4353], ["Hf", "1a", 0.5346, 0.5004, 0.9356], ["Zr", "1a", 0.5329, 0.0008, 0.4989], ["O", "1a", 0.1954, 0.1417, 0.3358], ["O", "1a", 0.2008, 0.6429, 0.1035], ["O", "1a", 0.3369, 0.1406, 0.8374], ["O", "1a", 0.3373, 0.6371, 0.6027], ["O", "1a", 0.7301, 0.2514, 0.1981], ["O", "1a", 0.7312, 0.7498, 0.2353], ["O", "1a", 0.8069, 0.2504, 0.7001], ["O", "1a", 0.8076, 0.7491, 0.7367]], "relaxed_in": "r²SCAN", "starting_structure": "an ordered model of a disordered alloy, made by putting other elements into a structure from the Materials Project or the Crystallography Open Database and relaxing it with the learned potential PET-OMat"}, "ground_state": {"method": "r²SCAN", "program": "our DFT code", "energy_above_hull_meV_per_atom": 20, "magnetic_order": "none"}, "repeats": [{"of": "the study of a defect", "report": ["Where the record gives no value, any figure that this repeat has for it isn't a value either.", "With r²SCAN, our DFT code recomputed the charge states that are stable or nearly so, on VASP's structures, with other PAW files and elemental energies. The conditions of growth, the permittivity and HSE06's shift of the band edges weren't recomputed. Our DFT code's orbitals weren't examined, so VASP's runs decide which states count, and which of them move with a band edge. The f projector that our DFT code uses for Nd was set by agreement with VASP, so this repeat isn't wholly independent. VASP's values are in brackets. Counting from the valence-band top, it has (+1/0) unsettled at 0.15 eV (unsettled at 0.10 eV); (0/−1) at 0.87 eV (0.87 eV). The defect's formation energy in mid-gap is 0.32 eV (0.18 eV), and its emission peaks at 3.62 eV (3.61 eV). The band is 0.75 eV wide (0.75 eV) at 300 K, but that keeps the phonons' energy from VASP's forces. The light is that of the transition that was picked from VASP's levels, and its relaxation is 1.29 eV (1.30 eV).", "The repeat doesn't remove any doubt that the notes give."], "run_times": {"this_calculation": ["Our DFT code, r²SCAN single point, 4 runs (96 atoms, 1 k-point): from 29 s to 43 s (charged cell) on 4 vCPUs (AMD EPYC), summing to 2.6 min.", "pydefect, finite-size charge corrections, 3 runs: 3 s each on 4 vCPUs (AMD EPYC), summing to 9 s.", "Our DFT code, r²SCAN single point with band energies, 2 runs (12 atoms, 128 k-points): 20 s (bands at 26 k-points) and 24 s (bands at 18 k-points) on 4 vCPUs (AMD EPYC).", "Together these used 14 vCPU-minutes."]}}], "notes_on_the_results": {"notes": ["Aligned by the mean electrostatic potential, HSE06's valence-band top lies 0.72 eV below r²SCAN's, and its conduction-band bottom 0.43 eV above r²SCAN's, whose gap is 4.63 eV with the supercell's settings. These values leave out spin–orbit coupling, which narrows the ground state's gap by 0.03 eV. Unless it is said below, a deep level stays put while those edges move, so its depth changes by that edge's shift.", "The level (+1/0) isn't settled, since if the localised hole comes out too deep, it comes out too near the valence band. The crossing (+1/−1) doesn't depend on that, and lies 0.48 eV above the valence-band top. At the level (0/−1) the hole is localised on a pair of O that were 2.41 Å apart. Its energy is taken from the orbital that it empties, in the distorted cell with that orbital filled, since r²SCAN would spread it out, and moves with the valence-band top from r²SCAN to HSE06.", "At a charge of −1, it has 7 O at 2.21 to 2.42 Å, where Zr had 7 O at 2.04 to 2.26 Å. At a charge of +1, it has 7 O at 2.18 to 2.43 Å, where Zr had 7 O at 2.04 to 2.26 Å, and lies 0.3 Å off the site, and one O atom has moved 1.0 Å off its site. At a charge of 0 the defect has the localised hole. It is shared by two O, which close from 2.41 to 2.12 Å and hold 46% and 30% of its orbital.", "These energies put the crystal 20 meV per atom above its competing phases of other formulas, which is within the functional's error, so it is taken as level with them, which narrows the chemical potentials' range or fixes them.", "At a charge of 0 the defect can capture an electron from the conduction-band bottom, which frees 4.92 eV. The atoms then move, by 2.8 amu^½ Å in mass-weighted distance, and give 1.30 eV to phonons, so the emission peaks at 3.61 eV. Of that relaxation, 0.29 eV is the correction for the cell's size, mostly for the ions' polarisation beyond it. The motion and its forces are only those within the cell. By the forces that set off that motion, the phonons' mean energy is 68 meV, and so the Huang–Rhys factor is 19. That makes the band 0.70 eV wide at half its height in the cold, and 0.75 eV at 300 K. The two states' parabolas cross 2.5 eV up, which is the classical barrier to capture without light. Any error in HSE06's gap passes into these energies. Stiff modes rule the phonons' mean energy, so the Huang–Rhys factor is a lower bound. This isn't the light of a transition within Nd's own d or f shells, which wasn't calculated. The electron is taken from its band's edge, though by this method it first traps itself in this crystal, by 0.44 eV, which would lower the zero-phonon line by as much. In our tests in GaN, this method's emission peaks were 0.15 to 0.9 eV too low.", "By this method a hole also traps itself in the perfect crystal, by 0.54 eV, so no more than the rest of its depth binds it to the defect.", "These numbers aren't settled, and are only for information. Counted from the valence-band top, the runs put the level (+1/0) at 0.10 eV.", "O₂ is taken as no richer than at 1000 K and 1 bar, and all else is at 0 K. With the Fermi level less than 2.71 eV below the conduction-band bottom its energy is below zero, so it would form until it had pushed the Fermi level back."]}, "run_times": {"this_property": ["Our DFT code, r²SCAN single point (12 atoms, 90 k-points): 11 s on 4 vCPUs (AMD EPYC).", "Our DFT code, HSE06 single point with band energies (12 atoms, 36 k-points, bands at 2 k-points): 37 s on 16 vCPUs (AMD EPYC).", "Our DFT code, r²SCAN single point with band energies (12 atoms, 128 k-points, bands at 4 k-points): 13 s on 4 vCPUs (AMD EPYC).", "Our DFT code, r²SCAN DFPT Γ-point phonons, permittivity and Born charges with their ground state (12 atoms, 90 k-points, 90-point k-mesh for the density and further k-points of its own for the field's response): 76 s on 16 vCPUs (Intel Xeon).", "pydefect, finite-size charge corrections, 16 runs: 2 to 4 s each on 4 vCPUs (AMD EPYC), summing to 49 s.", "Its runs, timed or not, include those on the perfect crystal, and any on an element, but not those behind its hull of competing phases."]}}